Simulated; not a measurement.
{"formula": "AlP", "space_group": "P4_2/mnm", "property": "lattice thermal conductivity", "of": {"temperature_K": 600}, "method": {"name": "the phonons' Boltzmann equation with three-phonon, four-phonon and isotope scattering, and wave-like tunnelling between branches, on forces from r²SCAN", "program": "The DFT code, phono3py 4.13 and FourPhonon 1.3, with our own scripts for the force constants", "known_error": "In our test of r²SCAN near 300 K on 44 crystals that are bonded in three dimensions, it lay typically 13% above single crystals' measured values and 50% above polycrystals', and one in ten was off by a factor of 2."}, "notes": ["The conductivity is a mean over directions, for the perfect lattice as it is at 0 K, whether or not that survives to this temperature.", "The force constants were fitted to the forces in 90 randomly displaced supercells, with Born charges found by perturbation theory with r²SCAN.", "The strongest bonds set the cubic forces' share, which says little of a loosely held atom.", "The carriers' medians are weighted by the heat that each mode carries, and that of the free path needn't be the product of the other two. These medians follow whichever modes still carry the heat, so more scattering can raise them.", "Branches are counted from the lowest at each wavevector.", "The phonons' mesh has 1,377 wavevectors, and a listed mode's share of the heat is that of all its equivalent wavevectors together. The modes nearest Γ also stand for the longer waves that the mesh misses, so their shares, and those of the lowest frequencies, depend on the mesh. The four-phonon rates are sampled at random, so the lifetime and share of a mode that is scattered mostly that way can be far off.", "Tunnelling between branches is in the conductivity, and is left out of the shares of the heat and of the medians.", "The grains' walls are taken to scatter every phonon. The values by axis within one grain include tunnelling.", "Wavevectors q are in the reciprocal axes of the conventional cell.", "The remaining notes are on the crystal's structure and ground state.", "The gap in r²SCAN is typically 20 to 30% too narrow, by our tests."], "values": {"conductivity_W_per_m_K": 22, "conductivity_by_axis_W_per_m_K": {"a": 19, "b": 19, "c": 29}, "isotopically_pure_conductivity_W_per_m_K": 22, "conductivity_in_100_nm_grains_W_per_m_K": 13, "conductivity_by_axis_within_one_100_nm_grain_W_per_m_K": {"a": 11, "b": 11, "c": 17}, "frequency_below_which_heat_is_carried_in_100_nm_grains_cm-1": {"50%": 124, "90%": 268}, "percent_of_heat_by_the_lowest_three_branches_in_100_nm_grains": 43, "lattice_thermal_diffusivity_mm2_per_s": 12, "isochoric_heat_capacity_MJ_per_m3_K": 1.83, "heat_carriers": {"median_free_path_nm": 57, "median_speed_km_per_s": 4.0, "median_lifetime_ps": 13, "percent_of_heat_capacity_that_carries_half_the_heat": 2.6}, "frequency_below_which_heat_is_carried_cm-1": {"50%": 99, "90%": 209}, "percent_of_heat_by_frequency_cm-1": {"0 to 50": 20, "50 to 100": 30, "100 to 150": 27, "150 to 200": 11, "200 to 250": 5, "250 to 300": 2, "over 300": 4}, "percent_of_heat_by_branch": {"1": 18, "2": 26, "3": 12, "4": 15, "5": 5, "6": 6, "7 to 24": 18}, "modes_that_carry_the_most_heat": [{"branch": 2, "at": "q = (1/9, 0, 0)", "equivalent_wavevectors": 4, "frequency_cm-1": 23, "speed_km_per_s": 4.0, "lifetime_ps": 260, "percent_of_heat": 2.5}, {"branch": 2, "at": "q = (1/9, 0, 1/17)", "equivalent_wavevectors": 8, "frequency_cm-1": 31, "speed_km_per_s": 4.2, "lifetime_ps": 98, "percent_of_heat": 1.8}, {"branch": 1, "at": "q = (1/9, 0, 1/17)", "equivalent_wavevectors": 8, "frequency_cm-1": 30, "speed_km_per_s": 4.0, "lifetime_ps": 110, "percent_of_heat": 1.7}, {"branch": 3, "at": "q = (0, 0, 1/17)", "equivalent_wavevectors": 2, "frequency_cm-1": 43, "speed_km_per_s": 8.5, "lifetime_ps": 81, "percent_of_heat": 1.6}, {"branch": 3, "at": "q = (1/9, 1/9, 1/17)", "equivalent_wavevectors": 8, "frequency_cm-1": 71, "speed_km_per_s": 7.5, "lifetime_ps": 30, "percent_of_heat": 1.5}, {"branch": 2, "at": "q = (1/9, 1/9, 1/17)", "equivalent_wavevectors": 8, "frequency_cm-1": 40, "speed_km_per_s": 4.3, "lifetime_ps": 92, "percent_of_heat": 1.5}, {"branch": 1, "at": "q = (1/9, 0, 0)", "equivalent_wavevectors": 4, "frequency_cm-1": 21, "speed_km_per_s": 3.8, "lifetime_ps": 160, "percent_of_heat": 1.4}, {"branch": 3, "at": "q = (1/9, 1/9, 0)", "equivalent_wavevectors": 4, "frequency_cm-1": 58, "speed_km_per_s": 7.3, "lifetime_ps": 50, "percent_of_heat": 1.4}], "heat_capacity_weighted_anharmonic_linewidth_percent_of_frequency": 1.1, "cubic_forces_at_classical_thermal_displacements_percent_of_harmonic": 24, "four_phonon_percent_of_heat_carrying_phonons_scattering": 17, "tunnelling_percent_of_conductivity": 1}, "structure": {"cell": {"a": 6.643, "c": 3.898}, "sites": [["Al", "4f", 0.1721, 0.1721, 0], ["P", "4g", 0.1872, 0.8128, 0]], "relaxed_in": "r²SCAN", "starting_structure": "a calculated one from the Alexandria database"}, "ground_state": {"method": "r²SCAN", "program": "dft", "energy_above_hull_meV_per_atom": 72, "magnetic_order": "none"}, "notes_on_the_results": {"notes": ["The conductivity would be 23% higher without four-phonon scattering, and 3% lower in the relaxation-time approximation.", "Our own correction for the longest sound waves, which phono3py's mesh samples poorly, gives 8% of the conductivity.", "By the fitted force constants, the lowest optical mode at Γ is 52 cm⁻¹, moving the atoms mostly perpendicular to c, with 60% of its kinetic energy on P and 40% on Al; and the lowest mode of the waves that double the cell, at X, is 84 cm⁻¹, moving the atoms mostly along c, with 53% of its kinetic energy on P and 47% on Al. A mode can be low because its atoms are heavy, so these shares needn't show which atom is held most loosely.", "A separate calculation of its harmonic spectrum, by frozen waves, found no imaginary mode at its own wavevectors.", "The remaining notes are on the crystal's structure and ground state.", "The crystal lies 72 meV per atom above another structure of this formula, a measured one (COD 9008831) in space group F-43m."]}, "run_times": {"this_property": ["Drawing of randomly displaced supercells: 1 s on 4 vCPUs (AMD EPYC).", "r²SCAN single point, 60 runs: from 4 s (40 atoms, 2×2×2 k-mesh) to 11 s (40 atoms, 3×3×3 k-mesh) on 16 vCPUs (AMD EPYC), summing to 6.8 min.", "r²SCAN single point, 34 runs: from 8 s to 24 s (both of those: 32 atoms, 2×2×2 k-mesh) on 4 vCPUs, summing to 6.8 min.", "r²SCAN DFPT permittivity and Born charges with their ground state (8 atoms, 80 k-points, 225-point k-mesh for the density and further k-points of its own for the field's response): 66 s on 4 vCPUs (Intel Xeon).", "phono3py and FourPhonon, phonon Boltzmann transport with three-phonon scattering and randomly sampled four-phonon processes, after a fit of force constants to given forces (8 atoms, 1,377 three-phonon q-points): 3.1 min on 16 vCPUs (AMD EPYC).", "Together these used 3.2 vCPU-hours."]}}